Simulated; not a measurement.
{"formula": "In2Se3", "space_group": "Imm2", "property": "Bader charges", "method": {"name": "r²SCAN+rVV10, with Bader's analysis of the density", "program": "our DFT code", "known_error": "In our tests on over 100 crystals, our DFT code's and VASP's mean charges of an element differed by 0.01 e in the median, and by about 0.3 e at most, in perchlorates, where our DFT code's match a calculation with all the electrons."}, "notes": ["A Bader charge is not an oxidation state: in a salt it's usually smaller, and in an alloy it also counts how the atoms share the space.", "Our own script averages the atoms' charges, and gives any maximum of the density on a bond between two like atoms of a non-metal or metalloid to those atoms."], "caution": "The crystal's structure or ground state is in some doubt; see the notes after the results.", "values": {"mean_charges_e": {"In": 1.11, "Se": -0.74}, "mean_basin_volumes_Å3": {"In": 21.0, "Se": 34.4}}, "structure": {"cell": {"a": 4.084, "b": 12.31, "c": 5.777}, "sites": [["In", "4d", 0, 0.1584, 0], ["Se", "2a", 0, 0, 0.2767], ["Se", "4d", 0, 0.3473, 0.2102]], "relaxed_in": "r²SCAN+rVV10", "starting_structure": "a guess, made by putting other elements into another crystal's structure, and relaxing or resizing it with learned potentials"}, "ground_state": {"method": "r²SCAN+rVV10", "program": "our DFT code", "energy_above_hull_meV_per_atom": 14, "magnetic_order": "none"}, "notes_on_the_results": {"notes": ["The remaining notes are on the crystal's structure and ground state.", "The crystal lies 14 meV per atom above another structure of this formula, one built by analogy with a form of In₂S₃, in space group I4_1/amd.", "Another structure of this formula, a measured one (COD 2106380) in space group P6_1, lies 10 meV per atom below the crystal.", "At its size, the gap in r²SCAN+rVV10 is typically 20 to 40% too narrow, by our tests, and can be under half the real one."]}, "run_times": {"this_property": ["Our DFT code, r²SCAN+rVV10 single point with Bader charges (5 atoms, 243 k-points): 19 s on 4 vCPUs (AMD EPYC)."]}}